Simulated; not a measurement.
{"formula": "GaSb", "space_group": "F-43m", "property": "the optical frequencies, with the atoms that move in each", "method": {"name": "lattice dynamics at Γ, starting from the crystal as relaxed in r²SCANh", "program": "our DFT code", "run_in": "r²SCANh", "as_run": ["Our DFT code calculated the vibrations at Γ by perturbation theory in r²SCANh, for the relaxed crystal."], "in_general": "The harmonic frequencies at the zone centre of the primitive cell are calculated in the ground state's own method and magnetic order, for a metal or an insulator. They leave out the longitudinal shift, anharmonicity and the rest of the zone, so they can't show that a crystal is stable. Against 15 or more crystals' measurements, r²SCAN's and HSE06's highest frequency was typically 2 or 3% off, more if soft. Our DFT code gives the force constants, or VASP the forces on displaced atoms, from which our own scripts take them. The scripts impose the crystal's symmetry and the acoustic sum rule, and find the modes."}, "notes": ["Our DFT code calculated the vibrations at Γ by perturbation theory in r²SCANh, for the relaxed crystal."], "structure": {"cell": {"a": 6.117}, "sites": [["Ga", "4a", 0, 0, 0], ["Sb", "4c", 0.25, 0.25, 0.25]], "relaxed_in": "r²SCANh", "starting_structure": "a calculated one from the Materials Project"}, "values": {"lowest_optical_vibration_at_Γ_in_cm⁻¹": 227, "highest_vibration_at_Γ_without_the_longitudinal_shift_in_cm⁻¹": 227}, "notes_on_the_results": {"notes": ["Optical vibrations at Γ in cm⁻¹: 227 (×3). Its kinetic energy is 64% Ga and 36% Sb. In a polar crystal these are the transverse frequencies.", "Each element's frequency in cm⁻¹, if one of its atoms moved in every primitive cell, all in step, with the other atoms held, as a root mean square over sites and directions: Ga 181 and Sb 137. The root mean square of all the frequencies at Γ, with the three acoustic ones as zero, is 161 cm⁻¹."]}, "run_times": {"this_calculation": ["Our DFT code, r²SCANh DFPT Γ-point phonons with their ground state (2 atoms, 9×9×9 k-mesh): 64 s on 32 vCPUs (AMD EPYC)."]}}